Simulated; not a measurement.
{"formula": "SrIrF6", "space_group": "C2/m", "property": "relaxed structure and formation energy", "method": {"name": "r²SCAN", "program": "Our DFT code, and our DFT code for spin–orbit coupling, in r²SCAN's locally collinear form", "known_error": "On oxides and halides in our tests, it missed measured formation enthalpies by 0.07 eV per atom and volumes by 1% on average. Its competing phases and elements may have used any of our builds. Put on one zero, their energies agreed within 0.13 meV per atom in nine of ten, but about one magnetic run in fifty ended in another state."}, "notes": ["A learned potential took the relaxation's first steps, and DFT finished it. No distortion of lower symmetry was looked for, except any that an order of spins or orbitals brings, so the crystal may be unstable against one.", "The values with spin–orbit coupling rest on a further run, with no atom moved and the spins started along c. All the others leave it out. In our tests on six compounds, our DFT code and VASP differed by 0.01 eV per atom on average in the coupling's effect on the formation energy.", "The hull is built from a list of measured and predicted phases of these elements, in the same method. Most of those were relaxed by a learned potential and then loosely by DFT, which in a few left the potential's cell as it was.", "In our tests the cohesive energies of 22 transition metals missed by 0.4 eV per atom on average, and a compound carries its elements' errors in proportion.", "A label such as F1 counts that element's sites, in the structure's order.", "The formation energy is relative to fcc Sr (ferromagnetic in r²SCAN, unlike the real metal; the moments lower that metal by about 8 meV per Sr atom), fcc Ir and F₂ molecules.", "The magnetic orders were compared without spin–orbit coupling, which is strong on Ir, and can change which is lowest.", "r²SCAN can choose the wrong magnetic order, or give one to a crystal that really has none."], "caution": "Some of these results are doubtful; see the notes after them.", "structure": {"cell": {"a": 6.4, "b": 7.351, "c": 4.628, "beta": 101.79}, "sites": [["Sr", "2a", 0, 0, 0], ["Ir", "2d", 0, 0.5, 0.5], ["F", "4i", 0.204, 0, 0.5648], ["F", "8j", 0.1143, 0.321, 0.7926]], "relaxed_in": "r²SCAN", "before_relaxation": {"source": "a guess, made by putting other elements into another crystal's structure, and relaxing or resizing it with learned potentials", "space_group": "R-3m", "cell": {"a": 7.234, "c": 7.016}, "sites": [["Sr", "3a", 0, 0, 0], ["Ir", "3b", 0, 0, 0.5], ["F", "18h", 0.1199, 0.8801, 0.6751]]}}, "values": {"formation_energy_eV_per_atom": -2.676, "energy_above_hull_meV_per_atom": 6, "cohesive_energy_eV_per_atom": 4.45, "band_gap_eV": 0.56, "gap_is_direct": true, "least_direct_gap_eV": 0.56, "density_g_per_cm3": 6.14, "volume_Å3_per_atom": 13.32, "magnetic_order": "ferromagnetic", "kind_of_order_is_decided_in_this_method": false, "net_moment_μB_per_formula_unit": 1.0, "formation_energy_with_spin_orbit_eV_per_atom": -2.711, "band_gap_with_spin_orbit_eV": 0.81, "dimensions_of_bonding": 3, "is_polar": false, "nearest_neighbours_Å": {"Ir–F": 1.92, "Sr–F": 2.61}, "neighbours": {"Sr": "12 F at 2.61 to 2.79 Å", "Ir": "6 F (4 at 1.92 and 2 at 1.98 Å) [IrF₆ octahedron, angles 82 to 98°]", "F1": "1 Ir at 1.98 Å and 2 Sr at 2.61 and 2.67 Å", "F2": "1 Ir at 1.92 Å and 2 Sr at 2.70 and 2.79 Å"}, "shortest_distances_of_other_pairs_Å": {"Sr–Ir": 3.55}, "lowest_mixture_of_other_formulas": [{"formula": "SrF2", "space_group": "Fm-3m", "share_of_atoms": 0.375, "formation_energy_eV_per_atom": -4.24, "structure_is_from": "the Materials Project"}, {"formula": "IrF3", "space_group": "R-3c", "share_of_atoms": 0.333, "formation_energy_eV_per_atom": -1.534, "structure_is_from": "the Materials Project"}, {"formula": "IrF6", "space_group": "Pnma", "share_of_atoms": 0.292, "formation_energy_eV_per_atom": -1.634, "structure_is_from": "the Materials Project"}], "energy_above_that_mixture_meV_per_atom": -98}, "notes_on_the_results": {"notes": ["The lowest orders that were compared lie within 1 meV per magnetic atom of each other, so in this method the crystal would order only below about 10 K, if at all, unless other pairs of spins couple more strongly.", "The crystal's relaxation began in space group R-3m with 8 atoms in the primitive cell, and didn't keep that symmetry.", "Through its 12 F, Sr shares faces with 2 Ir, edges with 6 Sr, and corners with 6 Ir. Through its 6 F, Ir shares faces with 2 Sr, and corners with 6 Sr.", "The crystal lies 6 meV per atom above another structure of this formula, one built by analogy with a form of BaIrF₆, in space group P-1. That structure has a formation energy of −2.683 eV per atom and 12.9 Å³ per atom, and is listed with 8 atoms in its primitive cell. On its own mesh of k-points, that structure's gap is 0.7 eV in r²SCAN (a full calculation may find another magnetic order, and a gap that differs by about 1 eV).", "The magnetic order is undecided, since the lowest states are too close to rank with confidence.", "The starting structure's symmetry leaves electrons in a partly filled degenerate level, so strains that split it were tried too, and led to this state.", "The band gap is direct, at the zone-boundary point k = (0, 1, 0). Both edges of the gap belong to the minority spin. Here k is in the reciprocal axes of the conventional cell.", "Without a U, the gap in r²SCAN of a compound with moments on an open d shell can be several times too narrow.", "Spin–orbit coupling takes its largest spin moment from 0.51 to 0.08 μB.", "The two runs' gaps are 0.84 eV with the coupling and 0.59 eV without it, and the gap that is given adds that change to the ground state's own. The spins' common axis was held where it started, and another may be lower in energy.", "With spin–orbit coupling, Ir's spin density can point many ways within each atom, and r²SCAN has no unique form for that. The run with it takes the locally collinear form, which follows the spin's direction at each point. The gap and Ir's spin can depend strongly on that choice, and on the code. The projected form, which is our DFT code's default and takes only the spin along one axis, tends to give narrower gaps, and the multicollinear form wider ones. None is known to be the most accurate. We haven't tested this form's energies or densities of states against another code."]}, "run_times": {"relaxation_and_ground_state": ["The learned potential PET-MAD, first guess at the structure, which DFT may not use (8 atoms): 13 s on 4 vCPUs (AMD EPYC).", "Our DFT code, r²SCAN single point, 8 runs (spin-polarised): from 9 s (8 atoms, 160 k-points, light settings) to 40 s (16 atoms, 175 k-points, light settings) on 4 vCPUs (AMD EPYC), summing to 2.4 min.", "Our DFT code, r²SCAN single point, 2 runs (spin-polarised): 13 s (32 atoms, 108 k-points, light settings) and 31 s (8 atoms, 1,008 k-points) on 16 vCPUs (AMD EPYC).", "Our DFT code, r²SCAN relaxation (8 atoms, 325 k-points, spin-polarised, 5 steps): 27 s on 16 vCPUs (AMD EPYC).", "Our DFT code, r²SCAN single point, 6 runs (8 atoms, light settings): from 5 s (7×7×7 k-mesh) to 10 s (180 k-points, spin-polarised) on 4 vCPUs (AMD EPYC), summing to 51 s.", "Our DFT code, r²SCAN single point, 13 runs (spin-polarised): from 7 s (8 atoms, 392 k-points) to 58 s (32 atoms, 128 k-points, light settings) on 16 vCPUs, summing to 3.7 min.", "Our DFT code, r²SCAN relaxation, 3 runs (spin-polarised): from 13 s (16 atoms, 90 k-points, 7 steps) to 24 s (32 atoms, 48 k-points, 8 steps) on 16 vCPUs, summing to 54 s.", "Our DFT code, r²SCAN single point with band energies, 2 runs (8 atoms, 392 k-points, spin-polarised): 8 s (bands at 5 k-points) and 12 s (bands at 321 k-points) on 16 vCPUs (AMD EPYC).", "Our DFT code, r²SCAN single point with band energies (8 atoms, 120 k-points, bands at 13 k-points, spin-polarised): 44 s on 4 vCPUs (Intel Xeon).", "Our DFT code, r²SCAN+SOC single point with band energies (8 atoms, 120 k-points, bands at 13 k-points, with a search for the band edges over many further k-points): 97 s on 4 vCPUs (Intel Xeon).", "Together these used 2.0 vCPU-hours."]}}